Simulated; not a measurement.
{"formula": "ZnSe", "space_group": "F-43m", "property": "a dopant's or impurity's charge states, levels and formation energy", "of": {"defect": "Sb on Se's site"}, "series": ["Guests on Se's site in ZnSe (F-43m)", "Sb on Se's site in different crystals"], "results": {"r²SCAN": {"method": {"name": "r²SCAN supercell at one k-point, searched from several starting structures in PBEsol, corrected for its size, and set against HSE06's band edges, with the energies of the states that are stable or nearly so from a larger supercell of 128 atoms", "program": "VASP 6.6.1 for the supercells and the alignment of the band edges, and our DFT code for the host's permittivities, gap in HSE06 and competing phases, with our own scripts for the search, the relaxations and the size correction", "known_error": "As it's run here, 23 levels of single acceptors were 0.20 eV from measured ones on average, or 48% of their mean depth, and mostly too deep. It gave no value for 1 more, which may be the harder ones. The tests of the method as it's run here weren't blind: the calculation, and our rules for which values count, were refined after results on those cases had been seen, though nothing was fitted to them. With earlier builds and no larger supercell, a blind test missed our pass mark on 15 acceptors, whose depths were 0.20 eV from measured ones on average (75% of the mean depth), and mostly too large. Localised holes have come out as much as 0.8 eV too deep, which for Zn in Ga₂O₃ was 108% of the measured depth. Formation energies were checked only for 8 interstitial 3d metals in Si, and were 0.43 eV (16%) from measured ones on average, and mostly too low.", "formation_energies": "They are VASP's, all shifted by under 0.01 eV, which is our DFT code's difference from it on single points at a charge of −1, each with its own elements. That is because VASP's PAW files here are lighter."}, "values": {"host_band_gap_in_HSE06_eV": 2.42, "stable_charges": [1, 0, -1], "transition_levels": [{"charges": "+1/0", "above_valence_band_eV": null, "below_conduction_band_eV": null}, {"charges": "0/-1", "rests_on": "the carrier's orbital in the distorted cell without it, which avoids self-interaction", "above_valence_band_eV": 1.11, "below_conduction_band_eV": 1.31, "kind": "hole localised at the defect"}], "formation_energy_with_fermi_level_at_valence_band_top_eV": {"+2": 1.11, "+1": 0.77, "0": 1.2, "-1": 2.31}, "formation_energy_with_fermi_level_in_mid_gap_eV": 1.1, "growth_for_these_energies": {"favours_the_defect": "most", "chemical_potentials_from_elements_at_0_K_eV": {"Sb": -0.15, "Se": -1.7}, "in_equilibrium_with": ["elemental Zn", "solid ZnSb₂ (structure by analogy)"]}, "unpaired_electrons": {"+1": null, "0": 1, "-1": 0}}, "bader_charges": {"method": "Bader's partition of r²SCAN's density in our DFT code, on VASP's structures and spins, in units of e. They are usually much smaller than formal charges.", "by_the_cell's_charge": {"+1": {"guest": -0.18, "atom_that_it_replaces": -0.84, "nearest_neighbours": [{"element": "Zn", "count": 4, "mean_charge": 0.71, "in_the_perfect_crystal": 0.84}]}, "−1": {"guest": -0.53, "atom_that_it_replaces": -0.84, "nearest_neighbours": [{"element": "Zn", "count": 4, "mean_charge": 0.65, "in_the_perfect_crystal": 0.84}]}}}, "second_code": {"method": "Our DFT code repeated the stable states in r²SCAN as single points on VASP's structures and spins, with its own PAW files and its own energies of the elements. It then searched each for a lower electronic state, with the spin free and the atoms held. The structures, the band edges, any change in a larger supercell and any hydrogen-like estimate are taken from the first calculation, so those aren't checked. For a localised carrier only the closed shell at its structure was repeated, since its energy is taken from that.", "levels_above_valence_band": {"(0/−1)": {"VASP_eV": 1.11, "dft_eV": 1.1, "difference_as_percent_of_the_gap": -0.5}}, "formation_energy_from_the_elements_in_mid_gap": {"VASP_eV": 2.65, "dft_eV": 2.65, "difference_as_percent": 0.1}, "search_by_charge": {"+1": "It found no state more than 0.05 eV lower.", "−1": "It found no state more than 0.05 eV lower."}}}, "HSE06": {"method": {"name": "HSE06 supercell at one k-point, with the atoms relaxed from where r²SCAN left them after a search in PBEsol, and also from where the other hybrid did, and corrected for its size, with r²SCAN's changes of energy in a larger supercell of 128 atoms", "program": "Our DFT code, after the semilocal runs in VASP 6.6.1, with our own scripts for the search, the relaxations and the size correction", "known_error": "As it's run here, 22 levels of single acceptors were 0.12 eV from measured ones on average, or 29% of their mean depth. It gave no value for 2 more, which may be the harder ones. The tests of the method as it's run here weren't blind: the calculation, and our rules for which values count, were refined after results on those cases had been seen, though nothing was fitted to them. It usually binds a localised hole less deeply than the study in r²SCAN does."}, "values": {"host_band_gap_eV": 2.42, "stable_charges": [1, 0, -1], "transition_levels": [{"charges": "+1/0", "above_valence_band_eV": 0.47, "below_conduction_band_eV": 1.95}, {"charges": "0/-1", "above_valence_band_eV": 0.98, "below_conduction_band_eV": 1.44}], "capture_of_a_carrier": {"charge_before": 0, "captures": "electron", "zero_phonon_line_eV": 1.44, "relaxation_energy_eV": 0.4, "mean_phonon_energy_meV": 24, "huang_rhys_factor": 16.7, "classical_barrier_to_nonradiative_capture_eV": 0.66, "emission_peak_if_radiative_eV": 1.03, "emission_width_at_300_K_eV": 0.35}}}, "DD-RSH-CAM": {"method": {"name": "DD-RSH-CAM supercell at one k-point, with the atoms relaxed from where r²SCAN left them after a search in PBEsol, and corrected for its size, with r²SCAN's changes of energy in a larger supercell of 128 atoms", "program": "Our DFT code, after the semilocal runs in VASP 6.6.1, with our own scripts for the search, the relaxations and the size correction", "known_error": "As it's run here, 20 levels of single acceptors were 0.53 eV from measured ones on average, or 122% of their mean depth, and mostly too deep. We count that as a miss. It gave no value for 4 more, which may be the harder ones. The tests of the method as it's run here weren't blind: the calculation, and our rules for which values count, were refined after results on those cases had been seen, though nothing was fitted to them. Localised holes have come out over 1 eV too deep, which for Li in MgO is over 150% of the measured depth."}, "values": {"host_band_gap_eV": 3.08, "stable_charges": [3, 1, 0, -1], "transition_levels": [{"charges": "+3/+1", "above_valence_band_eV": 0.21, "below_conduction_band_eV": 2.87}, {"charges": "+1/0", "above_valence_band_eV": 0.79, "below_conduction_band_eV": 2.29}, {"charges": "0/-1", "above_valence_band_eV": 1.33, "below_conduction_band_eV": 1.75}]}}}, "formation_energy_from_the_elements_in_mid_gap": {"about": "The guest comes from its element at 0 K, and any atom that it replaces returns to its own, so no compound limits their chemical potentials. The Fermi level is in the middle of HSE06's gap, and each method has its own lowest charge there. The elements have r²SCAN's structures and magnetic orders in each method, but for weak moments and moves worth under 0.05 eV, and any change that r²SCAN found in a larger supercell is added in each. Unless it's noted otherwise, the r²SCAN and rev-vdW-DF2 values are VASP's, shifted by our DFT code's difference from it on single points in r²SCAN. The HSE06 value comes from the same code and supercells as its levels, with no dispersion forces. The rev-vdW-DF2 value comes from single points in VASP on r²SCAN's structures and spins, at each charge within 0.5 eV of the lowest in r²SCAN. HSE06's and rev-vdW-DF2's formation energies haven't been checked against measurements.", "r²SCAN": {"program": "VASP, shifted towards our DFT code", "charge": -1, "energy_eV": 2.65}, "HSE06": {"program": "our DFT code", "charge": -1, "energy_eV": 2.81, "by_charge_with_fermi_level_at_valence_band_top_eV": {"+1": 2.56, "0": 3.03, "−1": 4.01}}, "rev-vdW-DF2": {"program": "VASP, shifted towards our DFT code", "charge": -1, "energy_eV": 2.55}, "agreement": {"on_the_sign": "they agree", "spread_eV": 0.26, "spread_as_percent_of_the_mean_size": 10}}, "explaining_quantities": {"about": "These are for the first supercell, and the charges that came out stable, except those whose energy is only an estimate. Each functional relaxes from the last one's structure, and stops once it's predicted to gain under 8 meV more (16 in r²SCAN, after its first step), so distances may be a few hundredths of an Å off its own minimum, or still the last one's. One k-point can split bonds that should be equal, by as much as 6% for a soft centre in a narrow gap, and so a splitting of that size doesn't show a real distortion. A guest's move off its site may be false too. Orbitals are Kohn–Sham ones at the supercell's one k-point, which misses the band edges, and count from that functional's own valence-band top with no correction for the cell's charge, so they aren't transition levels. The nearest atoms needn't all be bonded.", "host_band_edges_on_r²SCAN's_structure_with_the_mean_potentials_aligned": {"r²SCAN": {"valence_band_top_eV": 0.0, "conduction_band_bottom_eV": 1.86}, "HSE06": {"valence_band_top_eV": -0.34, "conduction_band_bottom_eV": 2.08}}, "host_static_permittivity_in_r²SCAN_principal_values": [9.5, 9.5, 9.5], "r²SCAN": {"moments_and_shares": "within VASP's atomic spheres", "nearest_atoms_of_the_replaced_atom_Å": {"Zn": [2.45, 2.45, 2.46, 2.46]}, "by_charge": {"+1": {"is_settled": false, "nearest_atoms_Å": {"Zn": [2.58, 2.61, 2.73, 2.73]}, "guest_off_its_site_Å": 0.03, "largest_move_of_a_host_atom_Å": 0.25, "the_cell's_moment_μB": 2, "moment_on_the_guest_μB": 0.47, "highest_filled_orbital": {"eV": 0.03, "percent_on_the_guest": 12}, "lowest_empty_orbital": {"eV": 0.44, "percent_on_the_guest": 33}}, "0": {"nearest_atoms_Å": {"Zn": [2.51, 2.52, 2.62, 2.62]}, "guest_off_its_site_Å": 0.04, "largest_move_of_a_host_atom_Å": 0.18, "percent_of_the_trapped_carrier_on_the_guest": 33}, "-1": {"no_atom_moved_in_this_functional": true, "nearest_atoms_Å": {"Zn": [2.49, 2.49, 2.49, 2.49]}, "guest_off_its_site_Å": 0.03, "largest_move_of_a_host_atom_Å": 0.05, "the_cell's_moment_μB": 0, "highest_filled_orbital": {"eV": 0.65, "percent_on_the_guest": 26}, "lowest_empty_orbital": {"eV": 3.01, "percent_on_the_guest": 1}}}}, "HSE06": {"moments_and_shares": "Hirshfeld's and Voronoi's, in our DFT code", "nearest_atoms_of_the_replaced_atom_Å": {"Zn": [2.45, 2.45, 2.46, 2.46]}, "by_charge": {"+1": {"nearest_atoms_Å": {"Zn": [2.59, 2.63, 2.78, 2.79]}, "guest_off_its_site_Å": 0.06, "largest_move_of_a_host_atom_Å": 0.29, "the_cell's_moment_μB": 2, "moment_on_the_guest_μB": 0.96, "highest_filled_orbital": {"eV": 0.02, "percent_on_the_guest": 18}, "lowest_empty_orbital": {"eV": 1.01, "percent_on_the_guest": 40}}, "0": {"nearest_atoms_Å": {"Zn": [2.53, 2.53, 2.63, 2.64]}, "guest_off_its_site_Å": 0.04, "largest_move_of_a_host_atom_Å": 0.19, "the_cell's_moment_μB": 1, "moment_on_the_guest_μB": 0.45, "highest_filled_orbital": {"eV": 0.33, "percent_on_the_guest": 33}, "lowest_empty_orbital": {"eV": 1.34, "percent_on_the_guest": 38}}, "-1": {"no_atom_moved_in_this_functional": true, "nearest_atoms_Å": {"Zn": [2.49, 2.49, 2.49, 2.49]}, "guest_off_its_site_Å": 0.03, "largest_move_of_a_host_atom_Å": 0.05, "the_cell's_moment_μB": 0, "highest_filled_orbital": {"eV": 0.69, "percent_on_the_guest": 30}, "lowest_empty_orbital": {"eV": 3.63, "percent_on_the_guest": 1}}}}, "DD-RSH-CAM": {"moments_and_shares": "Hirshfeld's and Voronoi's, in our DFT code", "nearest_atoms_of_the_replaced_atom_Å": {"Zn": [2.45, 2.45, 2.46, 2.46]}, "by_charge": {"+3": {"nearest_atoms_Å": {"Zn": [2.7, 2.73], "Se": [2.71, 2.72]}, "guest_off_its_site_Å": 1.28, "largest_move_of_a_host_atom_Å": 1.43, "the_cell's_moment_μB": 0, "highest_filled_orbital": {"eV": -0.06, "percent_on_the_guest": 38}, "lowest_empty_orbital": {"eV": 2.58, "percent_on_the_guest": 33}}, "+1": {"nearest_atoms_Å": {"Zn": [2.62, 2.66, 2.81, 2.81]}, "guest_off_its_site_Å": 0.07, "largest_move_of_a_host_atom_Å": 0.32, "the_cell's_moment_μB": 2, "moment_on_the_guest_μB": 1.02, "highest_filled_orbital": {"eV": 0.05, "percent_on_the_guest": 23}, "lowest_empty_orbital": {"eV": 1.54, "percent_on_the_guest": 43}}, "0": {"nearest_atoms_Å": {"Zn": [2.55, 2.56, 2.66, 2.66]}, "guest_off_its_site_Å": 0.05, "largest_move_of_a_host_atom_Å": 0.21, "the_cell's_moment_μB": 1, "moment_on_the_guest_μB": 0.48, "highest_filled_orbital": {"eV": 0.5, "percent_on_the_guest": 36}, "lowest_empty_orbital": {"eV": 1.89, "percent_on_the_guest": 40}}, "-1": {"nearest_atoms_Å": {"Zn": [2.51, 2.51, 2.51, 2.51]}, "guest_off_its_site_Å": 0.02, "largest_move_of_a_host_atom_Å": 0.07, "the_cell's_moment_μB": 0, "highest_filled_orbital": {"eV": 0.88, "percent_on_the_guest": 34}, "lowest_empty_orbital": {"eV": 4.28, "percent_on_the_guest": 0}}}}}, "structure": {"host": {"relaxed_in": "r²SCAN", "relaxed_by": "our DFT code", "cell": {"a": 5.667}, "sites": [["Zn", "4a", 0, 0, 0], ["Se", "4c", 0.25, 0.25, 0.25]], "starting_structure": "a measured one from the Crystallography Open Database"}, "defect_in_r²SCAN": {"supercell_vectors_Å": [[-8.5, 0.0, 8.5], [0.0, 8.5, 8.5], [-8.5, 8.5, 0.0]], "the_16_nearest_atoms_from_the_guest_by_charge_Å": {"+1, not settled": [["Zn", 1.53, -1.39, 1.54], ["Zn", -1.56, -1.39, -1.57], ["Zn", 1.54, 1.6, -1.58], ["Zn", -1.57, 1.6, 1.55], ["Se", -2.84, -2.8, -0.01], ["Se", 2.84, -2.81, 0.0], ["Se", -0.01, -2.8, -2.84], ["Se", 0.0, -2.81, 2.84], ["Se", 2.84, 0.0, -2.85], ["Se", -2.85, 0.0, 2.85], ["Se", 2.84, 2.87, 0.02], ["Se", 0.02, 2.87, 2.85], ["Se", -2.86, 2.88, -0.03], ["Se", -0.04, 2.88, -2.87], ["Se", 2.89, 0.05, 2.89], ["Se", -2.9, 0.06, -2.9]], "0": [["Zn", -1.46, -1.43, -1.46], ["Zn", 1.46, -1.43, 1.47], ["Zn", 1.44, 1.64, -1.45], ["Zn", -1.45, 1.63, 1.46], ["Se", 2.81, 0.05, -2.8], ["Se", -2.81, 0.05, 2.82], ["Se", -2.86, -2.83, 0.0], ["Se", 0.0, -2.83, -2.86], ["Se", 2.86, -2.83, 0.0], ["Se", 0.0, -2.83, 2.87], ["Se", -2.86, 0.01, -2.86], ["Se", 2.86, 0.02, 2.86], ["Se", 2.87, 2.91, 0.04], ["Se", -2.86, 2.91, -0.02], ["Se", 0.04, 2.91, 2.87], ["Se", -0.03, 2.92, -2.87]], "-1": [["Zn", -1.45, 1.42, 1.45], ["Zn", 1.45, 1.42, -1.45], ["Zn", -1.43, -1.46, -1.43], ["Zn", 1.43, -1.46, 1.43], ["Se", 0.01, 2.83, -2.85], ["Se", -2.85, 2.83, 0.01], ["Se", 2.86, 2.83, 0.0], ["Se", -0.01, 2.83, 2.86], ["Se", -2.85, -0.03, -2.84], ["Se", 2.85, -0.03, 2.85], ["Se", 2.86, -0.03, -2.86], ["Se", -2.86, -0.03, 2.86], ["Se", 0.0, -2.88, -2.85], ["Se", 2.85, -2.88, 0.0], ["Se", 0.0, -2.88, 2.86], ["Se", -2.86, -2.88, 0.0]]}}}, "notes": {"on all the methods": ["Charges from +3 to −1 were calculated, in a supercell of 54 atoms whose images lie 12.0 Å apart. There, at one mean-value k-point, away from Γ, VASP relaxed 30 defect structures with PBEsol, and then, with r²SCAN, the best at each charge that the defect held. A relaxation stops, often at its first step in the second functional, once it is predicted to gain under 4 meV more in the first or 8 meV in the second (16 after its first step), and that gain is counted. One that runs out of steps may have up to 50 meV left. The size correction (after Kumagai and Oba) uses a static permittivity of 9.5. Of the structures in PBEsol, 16 began from random distortions, at charges of +2, +1, 0 and −1. Where PBEsol left other forms near the best there, the lowest few were relaxed in r²SCAN too. That stage found no clearly lower state that is counted.", "Only the nearest neighbours are listed, so longer bonds may be left out.", "Every value leaves out spin–orbit coupling, which in r²SCAN narrows the host's gap by 0.12 eV (7%).", "The host was relaxed with its symmetry kept. On a coarser k-mesh that both codes took, VASP's gap with the supercell's PAW files differs from our DFT code's in HSE06 by −0.020 eV (−0.8%), and in DD-RSH-CAM by −0.033 eV (−1.1%).", "DD-RSH-CAM's share of exact exchange comes from the electronic permittivity in r²SCAN, and wasn't made self-consistent. Fitted to the screening in the random-phase approximation on r²SCAN's bands, its inverse range is 1.23 Å⁻¹.", "The search can still miss a lower structure. In 91 settled defects of a random sample, twelve further random starting structures at each charge that they held lowered the least energy at some Fermi level by over 0.1 eV in 11, in r²SCAN's first supercell. The median of those falls was 0.4 eV (17% of the gap), and the largest 1.9 eV. Counting unstable charges too, 27 of 424 states fell by over 0.1 eV. This record's values include no such further random structures.", "To scale any error here, 0.1 eV is 4.1% of this crystal's gap in HSE06. The tests and other runs of ours that the methods' notes cite mostly used earlier builds of the programs."], "on r²SCAN": ["Aligned by the mean electrostatic potential, HSE06's valence-band top lies 0.34 eV below r²SCAN's, and its conduction-band bottom 0.22 eV above r²SCAN's, whose gap is 1.86 eV with the supercell's settings. Unless it is said below, a deep level stays put while those edges move, so its depth changes by that edge's shift.", "With r²SCAN, VASP also relaxed the states that are stable or nearly so in a larger supercell, of 128 atoms whose images lie 16.0 Å apart, and corrected them likewise. That changed their energies by +0.08 eV at +1, +0.06 eV at 0, +0.09 eV at 0 with the hole trapped and −0.07 eV at −1. The results include those changes, while the structures and the relaxation that follows a capture are the first cell's. Any other charge takes the change of the nearest one that was repeated without a trapped carrier. Counting from the valence-band top, the first cell alone gave (+1/0) unsettled at 0.42 eV; (0/−1) at 1.27 eV. A still larger cell might move (0/−1) by up to as much again, either way.", "The level (+1/0) isn't settled, since if the localised hole comes out too deep, it comes out too near the valence band. The crossing (+1/−1) doesn't depend on that, and lies 0.77 eV above the valence-band top. At the level (0/−1) the hole is localised on a single Sb (one with 4 Zn neighbours). Its energy is taken from the orbital that it empties, in the distorted cell with that orbital filled, since r²SCAN would spread it out, and moves with the valence-band top from r²SCAN to HSE06.", "At a charge of −1, it has 4 Zn at 2.49 Å, where Se had 4 Zn at 2.45 Å. At a charge of +1, with two unpaired electrons and 39% of the atoms' spin on one Sb, it has 4 Zn at 2.58 to 2.73 Å, where Se had 4 Zn at 2.45 Å. At a charge of 0 the defect has the localised hole. 33% of its orbital is on one Sb, with 22% in all on two Se and 20% in all on two Zn nearby. The Sb's 4 bonds to Zn, of 2.49 Å, lengthen by between 0.02 and 0.13 Å.", "The following capture's numbers are only for information, and aren't settled, since the carrier is loosely trapped, and in an earlier test in GaN such a one's emission came out 0.8 eV too low, or 23% of its gap. At a charge of 0 the defect can capture an electron from the conduction-band bottom, which frees 1.31 eV. The atoms then move, by 2.7 amu^½ Å in mass-weighted distance, and give 0.35 eV to phonons, so the emission peaks at 0.96 eV. Of that relaxation, 0.10 eV is the correction for the cell's size, mostly for the ions' polarisation beyond it. The motion and its forces are only those within the cell. By the forces that set off that motion, the phonons' mean energy is 24 meV, and so the Huang–Rhys factor is 15. That makes the band 0.21 eV wide at half its height in the cold, and 0.33 eV at 300 K. The two states' parabolas cross 0.67 eV up, which is the classical barrier to capture without light. Any error in HSE06's gap passes into these energies.", "The spin isn't settled, since in the first supercell, with no unpaired electrons the charge of +1 lies only about 0.08 eV higher than with two.", "These numbers aren't settled, and are only for information. Counted from the valence-band top, the runs put the level (+1/0) at 0.43 eV.", "With the Fermi level at the valence-band top, the formation energy is 1.97 eV at a charge of +3. By these runs that charge is never stable, and in a larger cell the defect may not keep it.", "With the Fermi level less than 0.11 eV below the conduction-band bottom its energy is below zero, so it would form until it had pushed the Fermi level back.", "At a charge of +2, where it isn't stable, the last carriers may be the band's own, which only so small a cell holds near the defect. In GaN, two holes that spread as far over their neighbours as this one still came out about 0.2 eV too deep, or 6% of its gap, in the larger supercell. HSE06 often makes so wide a gap too narrow, by a few tenths of an eV or, in the widest, by over 2 eV, so levels may lie further from one edge or both than is given, and one just inside the true gap may be missed. The edges' error also passes into the formation energies of charged states, and of those with a shallow or localised carrier.", "The chemical potentials rest on energies at 0 K in r²SCAN, by our DFT code, of the elements, the host and any competing phases, each relaxed within its symmetry and searched for lower magnetic states in small cells. Those phases were picked from lists of known and predicted crystals by earlier calculations and learned potentials' estimates, so one may have been missed. Unmeasured cells that seem to be only the host with a little of the guest weren't counted."], "on HSE06": ["Our DFT code then relaxed the perfect cell and eight of the defect's structures in HSE06, on the same lattice. The perfect cell's atoms hardly moved. The valence-band top is the perfect cell's highest level, moved by HSE06's step from its k-point to the true top, and the gap of 2.4 eV is HSE06's by our DFT code.", "At each structure's end our DFT code searched for a lower electronic state, with the net spin free. The atoms were held in that search, so it can miss a state that is lower only once they have moved. For the states that count it found none more than 0.03 eV lower.", "At a charge of +3 the defect was also relaxed from the structure and spin that it has in DD-RSH-CAM, which gave the state that counts, whose gain on relaxing is from there.", "With r²SCAN, VASP also relaxed the states that are stable or nearly so in a larger supercell, of 128 atoms whose images lie 16.0 Å apart, and corrected them likewise. That changed their energies by +0.08 eV at +1, +0.09 eV at 0 and −0.07 eV at −1. HSE06 wasn't run in that cell, and its energies at those charges are given the same changes. A still larger cell might move a level by up to as much again, either way. Any other charge takes the change of the nearest one that was repeated without a trapped carrier. Where its own hole is spread and not trapped, that state takes the change of the one without it.", "As the Fermi level rises through the gap, the defect's charge goes from +1 to 0, then −1. (+1/0) lies 0.47 eV above the valence-band top and 1.95 eV below the conduction-band bottom. (0/−1) lies 0.98 eV above the valence-band top and 1.44 eV below the conduction-band bottom.", "Counting from the valence-band top, the study from r²SCAN's energies, in the same gap, has (+1/0) unsettled at 0.43 eV; (0/−1) at 1.11 eV. That study's energy at a charge of 0 isn't plain r²SCAN's, whose self-interaction tends to spread a carrier. The trapped hole's energy is taken from its orbital, as calculated in the same structure without that carrier.", "At a charge of −1, it has 4 Zn at 2.49 Å, where Se had 4 Zn at 2.45 Å. At a charge of 0, with one unpaired electron and 44% of the atoms' spin on one Sb, it has 4 Zn at 2.53 to 2.64 Å, where Se had 4 Zn at 2.45 Å. At a charge of +1, with two unpaired electrons and 48% of the atoms' spin on one Sb, it has 4 Zn at 2.59 to 2.79 Å, where Se had 4 Zn at 2.45 Å.", "At a charge of +3 it can rearrange, but the best such structure that was found misses being stable by 0.28 eV where it comes nearest: it has 2 Zn at 2.69 to 2.71 Å and 2 Se at 2.74 Å, where Se had 4 Zn at 2.45 Å (of which 2 Zn are now 3.80 Å away), and lies 1.2 Å off the site, and one Zn atom has moved 1.4 Å away from the defect's site.", "The defect's own relaxation in HSE06 gained 0.04 eV at +3, 0.10 eV at +2, 0.02 eV at +1, 0.01 eV at 0 and 0.00 eV at −1. With self-interaction taken out, the study in r²SCAN traps a hole 1.11 eV from the valence-band top, at a charge of 0. Methods can differ by half an eV or more on such a carrier, even on one structure.", "At a charge of 0 the defect can capture an electron from the conduction-band bottom, which frees 1.44 eV. The atoms then move, by 3.0 amu^½ Å in mass-weighted distance, and give 0.40 eV to phonons, so the emission peaks at 1.03 eV. Of that relaxation, 0.10 eV is the correction for the cell's size, mostly for the ions' polarisation beyond it. The motion and its forces are only those within the cell. By the forces that set off that motion, the phonons' mean energy is 24 meV, and so the Huang–Rhys factor is 17. That makes the band 0.23 eV wide at half its height in the cold, and 0.35 eV at 300 K. The two states' parabolas cross 0.66 eV up, which is the classical barrier to capture without light. Any error in HSE06's gap passes into these energies. Stiff modes rule the phonons' mean energy, so the Huang–Rhys factor is a lower bound. This hybrid's light, as it's calculated here, wasn't checked against measurement.", "HSE06 often makes so wide a gap too narrow, by a few tenths of an eV or, in the widest, by over 2 eV, so levels may lie further from one edge or both than is given, and one just inside the true gap may be missed."], "on DD-RSH-CAM": ["Our DFT code then relaxed the perfect cell and seven of the defect's structures in DD-RSH-CAM, on the same lattice. The perfect cell's atoms hardly moved. The valence-band top is the perfect cell's highest level, moved by DD-RSH-CAM's step from its k-point to the true top, and the gap of 3.1 eV is DD-RSH-CAM's by our DFT code. DD-RSH-CAM's share of exact exchange falls from 100% at short range to 16% at long range, which is the inverse of the crystal's electronic permittivity, and is half way between at 0.4 Å.", "The study in r²SCAN doesn't give +3 as a stable charge. In the hybrid, our test of the orbitals doesn't show the last carriers there to be the band's own. They may still lie largely on the host's atoms, so that charge is less sure.", "At each structure's end our DFT code searched for a lower electronic state, with the net spin free. The atoms were held in that search, so it can miss a state that is lower only once they have moved. For the states that count it found none more than 0.03 eV lower.", "With r²SCAN, VASP also relaxed the states that are stable or nearly so in a larger supercell, of 128 atoms whose images lie 16.0 Å apart, and corrected them likewise. That changed their energies by +0.08 eV at +1, +0.09 eV at 0 and −0.07 eV at −1. DD-RSH-CAM wasn't run in that cell, and its energies at those charges are given the same changes. A still larger cell might move a level by up to as much again, either way. Any other charge takes the change of the nearest one that was repeated without a trapped carrier. Where its own hole is spread and not trapped, that state takes the change of the one without it.", "As the Fermi level rises through the gap, the defect's charge goes from +3 to +1, then 0, then −1. (+3/+1) lies 0.21 eV above the valence-band top and 2.87 eV below the conduction-band bottom.", "Counting from the valence-band top, the study from r²SCAN's energies, in HSE06's gap of 2.4 eV, has (+1/0) unsettled at 0.43 eV; (0/−1) at 1.11 eV. That puts (0/−1) 1.31 eV below HSE06's conduction-band bottom. That study's energy at a charge of 0 isn't plain r²SCAN's, whose self-interaction tends to spread a carrier. The trapped hole's energy is taken from its orbital, as calculated in the same structure without that carrier.", "At a charge of −1, it has 4 Zn at 2.51 Å, where Se had 4 Zn at 2.45 Å. At a charge of 0, with one unpaired electron and 48% of the atoms' spin on one Sb, it has 4 Zn at 2.55 to 2.66 Å, where Se had 4 Zn at 2.45 Å. At a charge of +1, with two unpaired electrons and 51% of the atoms' spin on one Sb, it has 4 Zn at 2.62 to 2.81 Å, where Se had 4 Zn at 2.45 Å. At a charge of +3, it has 2 Zn at 2.70 to 2.73 Å and 2 Se at 2.72 Å, where Se had 4 Zn at 2.45 Å (of which 2 Zn are now 3.76 to 3.80 Å away), and lies 1.3 Å off the site, and one Zn atom has moved 1.4 Å away from the defect's site.", "The defect's own relaxation in DD-RSH-CAM gained 1.26 eV at +3, 0.18 eV at +2, 0.04 eV at +1, 0.02 eV at 0 and 0.00 eV at −1. With self-interaction taken out, the study in r²SCAN traps a hole 1.11 eV from the valence-band top, at a charge of 0. Methods can differ by half an eV or more on such a carrier, even on one structure.", "Of that relaxation, 0.10 eV is the correction for the cell's size, mostly for the ions' polarisation beyond it. The motion and its forces are only those within the cell. By the forces that set off that motion, the phonons' mean energy is 24 meV, and so the Huang–Rhys factor is 20. That makes the band 0.25 eV wide at half its height in the cold, and 0.38 eV at 300 K. The two states' parabolas cross 0.88 eV up, which is the classical barrier to capture without light. Any error in DD-RSH-CAM's gap passes into these energies. Stiff modes rule the phonons' mean energy, so the Huang–Rhys factor is a lower bound. This hybrid's light, as it's calculated here, wasn't checked against measurement.", "That near the valence-band top, and at so high a charge, (+3/+1) may not lie in the gap at all, given the error of the correction for the cell's size."]}, "run_times": ["HSE06 single point, with a search for lower states, in our DFT code, 2 runs (54 atoms): 63 to 165 s each on 8 vCPUs (AMD EPYC).", "HSE06 relaxation, with a search for lower states, in our DFT code, 9 runs (54 atoms): 67 to 769 s each on 8 vCPUs (AMD EPYC, Intel Xeon).", "HSE06 band edges of the host in our DFT code (2 atoms): 4 s on 16 vCPUs (AMD EPYC).", "DD-RSH-CAM single point, with a search for lower states, in our DFT code, 2 runs (54 atoms): 84 to 207 s each on 8 vCPUs (AMD EPYC).", "DD-RSH-CAM relaxation, with a search for lower states, in our DFT code, 9 runs (54 atoms): 143 to 864 s each on 8 vCPUs (AMD EPYC, Intel Xeon).", "DD-RSH-CAM band edges of the host in our DFT code (2 atoms): 8 s on 16 vCPUs (AMD EPYC).", "HSE06 single point of a reference in our DFT code, 2 runs (2 to 3 atoms): 17 to 18 s each on 8 vCPUs (AMD EPYC).", "r²SCAN single point, with a search for lower states, in our DFT code, 4 runs (54 atoms): 35 to 91 s each on 8 vCPUs (AMD EPYC).", "r²SCAN single point of a reference in our DFT code, 2 runs (2 to 3 atoms): 3 to 7 s each on 8 vCPUs (AMD EPYC)."]}